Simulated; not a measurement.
{"formula": "Sr(ClO3)2", "space_group": "Fdd2", "property": "spin–orbit splittings at the band edges", "method": {"name": "r²SCAN with spin–orbit coupling", "program": "dft", "known_error": "In our tests on 11 semiconductors with no atom heavier than tellurium, r²SCAN's split-off energies were typically 5% under the measured ones (in Carrier and Wei, arXiv:cond-mat/0403409), while its gaps are usually too narrow, and its spin splittings have had only one test against measurement (Sakano et al., arXiv:1205.3005)."}, "notes": ["The bands, and so the gap, were made self-consistent with spin–orbit coupling, with no atom moved.", "Coordinates of k are in the reciprocal axes of the conventional cell.", "The remaining notes are on the crystal's structure and ground state.", "The gap in r²SCAN is typically 20 to 30% too narrow, by our tests."], "structure": {"cell": {"a": 11.528, "b": 12.619, "c": 7.466}, "sites": [["Sr", "8a", 0, 0, 0], ["Cl", "16b", 0.0533, 0.2309, 0.6862], ["O", "16b", 0.0116, 0.368, 0.231], ["O", "16b", 0.0407, 0.1927, 0.1297], ["O", "16b", 0.1224, 0.2088, 0.5243]], "relaxed_in": "r²SCAN", "starting_structure": "a calculated one from the Materials Project"}, "values": {"r²SCAN_gap_without_the_coupling_eV": 5.83, "r²SCAN_gap_with_the_coupling_eV": 5.83, "valence_top_at": "near k = (0, 0.17, 0)", "conduction_bottom_at": "near k = (0.83, 0, 0)", "valence_spin_splitting_meV": 0, "valence_spin_splitting_coefficient_α_eV_Å": "under 0.05", "conduction_spin_splitting_meV": 5}, "ground_state": {"method": "r²SCAN", "program": "dft", "energy_above_hull_meV_per_atom": 115, "magnetic_order": "none"}, "notes_on_the_results": {"notes": ["Without the coupling, neither edge is a threefold level that lies clear of the other bands, so no split-off energy is given.", "Spins at the valence edge: the band's two branches lie within 1 meV of each other. Near Γ they have no splitting that is linear in k, or one with a coefficient under 0.05 eV Å. The fit gives about 0.005, which is too small to be resolved here.", "Spins at the conduction edge: the band's two branches lie 5.3 meV apart. The edge lies 0.091 Å⁻¹ from the zone-boundary point k = (1, 0, 0), where time reversal makes them meet, and 16 meV lower than the band there. That is more than the splitting, so the edge has been moved by something else, and no linear coefficient describes it."]}, "run_times": {"this_property": ["r²SCAN+SOC single point with band energies (18 atoms, 32 k-points, with a search for the band edges over many further k-points): 48 s on 16 vCPUs (AMD EPYC)."]}}